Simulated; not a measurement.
{"formula": "Mn3WO6", "space_group": "R3", "property": "relaxed structure and formation energy", "method": {"name": "r²SCAN+U (U = 1.7 eV on Mn and 3 eV on W)", "program": "dft", "known_error": "On oxides and halides with a U in our tests, it missed measured formation enthalpies by 0.03 eV per atom and volumes by 1% on average. Its competing phases and elements may have used any of our builds. Put on one zero, their energies agreed within 0.13 meV per atom in nine of ten, but about one magnetic run in fifty ended in another state."}, "notes": ["A learned potential took the relaxation's first steps, and DFT finished it. No distortion of lower symmetry was looked for, except any that an order of spins or orbitals brings, so the crystal may be unstable against one.", "The values with spin–orbit coupling rest on a further run, with no atom moved and the spins started along c. All the others leave it out.", "The hull is built from a list of measured and predicted phases of these elements, in the same method. Most of those were relaxed by a learned potential and then loosely by DFT, which in a few left the potential's cell as it was.", "The energies of the metals with a U, and of O₂, F₂ and Cl₂, each have a shift that is fitted to measured formation enthalpies.", "A label such as Mn1 counts that element's sites, in the structure's order.", "The formation energy is relative to Mn's fitted energy, W's fitted energy and O₂'s fitted energy.", "The formation energy isn't corrected for spin–orbit coupling.", "In our tests on oxides of divalent Mn or Ni, the gap in r²SCAN with a U was mostly too narrow, by up to 1.8 eV.", "r²SCAN+U can choose the wrong magnetic order, or give one to a crystal that really has none."], "structure": {"cell": {"a": 5.325, "c": 14.071}, "sites": [["Mn", "3a", 0, 0, 0], ["Mn", "3a", 0, 0, 0.2254], ["Mn", "3a", 0, 0, 0.505], ["W", "3a", 0, 0, 0.7167], ["O", "9b", 0.011, 0.3783, 0.4489], ["O", "9b", 0.0575, 0.6812, 0.2903]], "relaxed_in": "r²SCAN+U (U = 1.7 eV on Mn and 3 eV on W)", "before_relaxation": {"source": "a calculated one from the Open Quantum Materials Database", "space_group": "R3", "cell": {"a": 5.336, "c": 14.024}, "sites": [["Mn", "3a", 0, 0, 0], ["Mn", "3a", 0, 0, 0.2225], ["Mn", "3a", 0, 0, 0.5028], ["W", "3a", 0, 0, 0.7152], ["O", "9b", 0.0078, 0.3777, 0.4492], ["O", "9b", 0.0567, 0.6829, 0.2894]]}}, "values": {"formation_energy_eV_per_atom": -2.132, "energy_above_hull_meV_per_atom": 9, "band_gap_eV": 2.18, "gap_is_direct": false, "least_direct_gap_eV": 2.24, "density_g_per_cm3": 6.41, "volume_Å3_per_atom": 11.52, "magnetic_order": "ferrimagnetic", "kind_of_order_is_decided_in_this_method": true, "net_moment_μB_per_formula_unit": 5.0, "band_gap_with_spin_orbit_eV": 2.09, "dimensions_of_bonding": 3, "is_polar": true, "nearest_neighbours_Å": {"W–O": 1.88, "Mn–O": 2.07}, "neighbours": {"Mn1": "6 O (3 at 2.07 and 3 at 2.37 Å) [MnO₆ octahedron, uneven bonds, angles 74 to 112°]", "Mn2": "6 O (3 at 2.08 and 3 at 2.32 Å) [MnO₆ octahedron, uneven bonds, angles 80 to 102°]", "Mn3": "6 O (3 at 2.14 and 3 at 2.25 Å) [MnO₆ octahedron, angles 71 to 107°]", "W": "6 O (3 at 1.88 and 3 at 2.00 Å) [WO₆ octahedron, angles 82 to 98°]", "O1": "1 W at 1.88 Å and 3 Mn (1 at 2.14, 1 at 2.32 and 1 at 2.37 Å)", "O2": "1 W at 2.00 Å and 3 Mn (1 at 2.07, 1 at 2.08 and 1 at 2.25 Å)"}, "shortest_distances_of_other_pairs_Å": {"Mn–W": 2.98, "Mn–Mn": 3.17}, "lowest_mixture_of_other_formulas": [{"formula": "MnWO4", "space_group": "P2/c", "share_of_atoms": 0.6, "formation_energy_eV_per_atom": -2.255, "structure_is_from": "the Materials Project"}, {"formula": "MnO", "space_group": "Fm-3m", "share_of_atoms": 0.4, "formation_energy_eV_per_atom": -1.97, "structure_is_from": "the Materials Project"}], "energy_above_that_mixture_meV_per_atom": 9}, "measured": ["Measured on Mn3WO6 (R-3): volume 11.96 Å³/atom (diffraction)."], "notes_on_the_results": {"notes": ["Through its 6 O, Mn1 shares a face with 1 Mn, edges with 3 W, and corners with 9 Mn (Mn–O–Mn 112 to 125°). Through its 6 O, Mn2 shares a face with 1 Mn, edges with 3 Mn, and corners with 3 Mn (Mn–O–Mn 112°) and 6 W. Through its 6 O, Mn3 shares a face with 1 W, edges with 3 Mn, and corners with 6 Mn (Mn–O–Mn 120 to 125°) and 3 W. Through its 6 O, W shares a face with 1 Mn, edges with 3 Mn, and corners with 9 Mn.", "Another structure of this formula, a measured one (COD 2002703) in space group R-3, lies 6 meV per atom above the crystal.", "Occupations of the d shells' natural orbitals, out of 1 for each spin, with U = 1.7 eV on Mn and 3 eV on W: Mn1, majority 1.00 × 2, 0.99 × 3 and minority 0.09 × 2, 0.04 × 3; Mn2, majority 1.00 × 2, 0.99, 0.98 × 2 and minority 0.09 × 2, 0.03 × 3; Mn3, majority 1.00 × 2, 0.99, 0.98 × 2 and minority 0.09 × 2, 0.04, 0.03 × 2; W, majority 0.40 × 2, 0.38 × 2, 0.35 and minority 0.39 × 2, 0.32, 0.30 × 2.", "The band gap is indirect, from a point near k = (0, 0, 1.07) to the zone-boundary point k = (0.5, 0, 0.5). Both edges of the gap belong to the majority spin. The least direct gap within one spin lies at the zone-boundary point k = (0.5, 0, 0.5). Here k is in the reciprocal axes of the conventional cell."]}, "run_times": {"relaxation_and_ground_state": ["The learned potential PET-OMat, first guess at the structure, which DFT may not use (10 atoms): 11 s on 4 vCPUs (AMD EPYC).", "r²SCAN+U single point, 12 runs (spin-polarised): from 10 s (10 atoms, 98 k-points, light settings) to 25 s (10 atoms, 7×7×7 k-mesh) on 4 vCPUs (AMD EPYC), summing to 2.5 min.", "r²SCAN+U single point, 10 runs (spin-polarised): from 10 s (20 atoms, 54 k-points, light settings) to 18 s (20 atoms, 196 k-points) on 16 vCPUs (AMD EPYC), summing to 2.0 min.", "r²SCAN+U relaxation, 3 runs (spin-polarised): from 13 s (10 atoms, 98 k-points, 7 steps) to 13 s (20 atoms, 49 k-points, 6 steps) on 16 vCPUs (AMD EPYC), summing to 39 s.", "r²SCAN+U single point with band energies, 2 runs (10 atoms, 392 k-points, spin-polarised): 12 s (bands at 51 k-points) and 17 s (bands at 93 k-points) on 16 vCPUs (AMD EPYC).", "r²SCAN+U single point with band energies (10 atoms, 4×4×4 k-mesh, bands at 18 k-points, spin-polarised): 13 s on 4 vCPUs (AMD EPYC).", "r²SCAN+U+SOC single point with band energies (10 atoms, 4×4×4 k-mesh, bands at 18 k-points): 29 s on 16 vCPUs (AMD EPYC).", "Together these used 70 vCPU-minutes."]}}